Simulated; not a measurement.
{"formula": "Ta4SiC2As", "space_group": "P-6m2", "property": "Bader charges", "method": {"name": "r²SCAN, with Bader's analysis of the density", "program": "our DFT code", "known_error": "In our tests on over 100 crystals, our DFT code's and VASP's mean charges of an element differed by 0.01 e in the median, and by about 0.3 e at most, in perchlorates, where our DFT code's match a calculation with all the electrons."}, "notes": ["Sites are numbered by element in the order of the structure's list, and are given only where an element's atoms differ by 0.05 e or more.", "A Bader charge is not an oxidation state: in a salt it's usually smaller, and in an alloy it also counts how the atoms share the space.", "Our own script averages the atoms' charges, and gives any maximum of the density on a bond between two like atoms of a non-metal or metalloid to those atoms.", "Electrons between the atoms, as in an electride, count as an atom's unless the density has a maximum there.", "The values leave out spin–orbit coupling."], "values": {"mean_charges_e": {"Ta": 1.55, "Si": -1.01, "C": -1.99, "As": -1.2}, "charges_of_unlike_sites_e": {"Ta1": 1.61, "Ta2": 1.48}, "mean_basin_volumes_Å3": {"Ta": 12.6, "Si": 18.3, "C": 11.6, "As": 19.7}}, "structure": {"cell": {"a": 3.289, "c": 11.93}, "sites": [["Ta", "2g", 0, 0, 0.3449], ["Ta", "2h", "1/3", "2/3", 0.1527], ["Si", "1a", 0, 0, 0], ["C", "2i", "2/3", "1/3", 0.2494], ["As", "1d", "1/3", "2/3", 0.5]], "relaxed_in": "r²SCAN", "starting_structure": "a calculated one from the Open Quantum Materials Database"}, "ground_state": {"method": "r²SCAN", "program": "our DFT code", "energy_above_hull_meV_per_atom": 49, "magnetic_order": "none"}, "run_times": {"this_property": ["Our DFT code, r²SCAN single point with Bader charges (8 atoms, 1,125 k-points): 36 s on 4 vCPUs (AMD EPYC)."]}}